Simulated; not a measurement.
{"formula": "Sr2PdAl3", "space_group": "P6_3/mmc", "property": "plasma frequency and Fermi velocity", "method": {"name": "r²SCAN", "program": "The DFT code and BoltzTraP2 26.3.1", "known_error": "In our tests on 28 metals, its plasma frequencies missed the measured ones by 13% in the median and were mostly too high, most of all in the magnets Fe and FeSn, at 1.7 and 2.6 times the measured."}, "notes": ["BoltzTraP2 interpolated the bands from 2760 irreducible k-points. The sums over the Fermi surface are at 300 K, without spin–orbit coupling. The plasma frequency is Drude's, unscreened. All electrons are taken to have one mean free path λ, which isn't calculated. Correlations that make electrons heavier are left out."], "structure": {"cell": {"a": 5.883, "c": 9.021}, "sites": [["Sr", "4f", "1/3", "2/3", 0.055], ["Pd", "2a", 0, 0, 0], ["Al", "6h", 0.8448, 0.6896, 0.25]], "relaxed_in": "r²SCAN", "starting_structure": "a calculated one from the Alexandria database"}, "values": {"plasma_frequency_eV": 3.62, "rms_fermi_velocity_1e5_m_per_s": 5.22, "resistivity_times_mean_free_path_1e-16_ohm_m2": 20.5, "lowest_plasma_frequency_eV": 3.03, "highest_plasma_frequency_eV": 3.88, "resistivity_times_mean_free_path_along_best_axis_1e-16_ohm_m2": 17.8, "resistivity_times_mean_free_path_along_worst_axis_1e-16_ohm_m2": 29.3}, "ground_state": {"method": "r²SCAN", "program": "dft", "energy_above_hull_meV_per_atom": 61, "magnetic_order": "none"}, "notes_on_the_results": {"notes": ["The plasma frequency is 3.88 eV in the ab plane and 3.03 along c, with a root mean square of 3.62. On their own k-mesh, these sums have 0.41 states per eV and atom at the Fermi level.", "The resistivity times λ is 17.8 × 10⁻¹⁶ Ω m² in the ab plane and 29.3 along c, with a harmonic mean of 20.5."]}, "run_times": {"this_property": ["r²SCAN single point with band energies (12 atoms, 245 k-points, bands at 30 k-points): 18 s on 4 vCPUs (Intel Xeon).", "r²SCAN single point with band energies, 11 runs (12 atoms, 245 k-points): from 7 s (bands at 80 k-points) to 30 s (bands at 1,380 k-points) on 16 vCPUs (AMD EPYC), summing to 3.0 min.", "BoltzTraP2, band interpolation and Boltzmann transport, 6 runs (12 atoms, 6 bands): from 5 s (30 irreducible k-points) to 65 s (2,760 irreducible k-points) on 4 vCPUs, summing to 1.7 min.", "Together these used 56 vCPU-minutes."]}}